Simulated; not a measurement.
{"formula": "Cu2MnSn", "space_group": "Fm-3m", "property": "Mössbauer parameters", "of": {"nucleus": "119Sn"}, "method": {"name": "r²SCAN", "program": "dft", "known_error": "In our tests its isomer shifts missed 27 measured ones by 0.12 mm/s on average, and its splittings were typically a quarter off, and too large for tin(II)."}, "notes": ["The parameters are for atoms at rest. Velocities are for the γ ray of 23.87 keV.", "The hyperfine field rests on the calculated magnetic order, leaves out its orbital and dipolar parts, and isn't given as a value. At Sb in Pd₂MnSb it was 15% too large (Phys. Rev. C 13, OSTI 7362589).", "The isomer shift is against CaSnO₃ or SnO₂, from the density at the nucleus by a straight line that is fitted to the measured shifts of 27 sites. How well it ranks similar crystals hasn't been tested.", "The values leave out spin–orbit coupling.", "The remaining notes are on the crystal's structure and ground state.", "r²SCAN can give a metal moments that are too large, or that the real one lacks, and can choose the wrong order."], "structure": {"cell": {"a": 6.2}, "sites": [["Cu", "8c", 0.25, 0.25, 0.25], ["Mn", "4a", 0, 0, 0], ["Sn", "4b", 0.5, 0.5, 0.5]], "relaxed_in": "r²SCAN", "starting_structure": "a measured one from the Crystallography Open Database"}, "values": {"sites": {"Sn": {"isomer_shift_mm_per_s": 1.44, "quadrupole_splitting_mm_per_s": 0, "contact_hyperfine_field_T": null}}}, "ground_state": {"method": "r²SCAN", "program": "dft", "energy_above_hull_meV_per_atom": 71, "magnetic_order": "ferromagnetic"}, "notes_on_the_results": {"notes": ["At Sn the calculation gives a contact hyperfine field of +54.5 T, counted as positive along the crystal's net spin moment.", "By Löwdin's projections, Sn's valence shell holds 1.51 s and 3.67 p electrons. These counts move charge from anions to cations, so they compare only between sites with like neighbours, and to about 0.03 electron. In a few test crystals an s electron was worth about +3.6 mm/s of shift, and a p electron −0.4."]}, "run_times": {"this_property": ["r²SCAN single point with electric field gradients (4 atoms, 26×26×26 k-mesh, spin-polarised): 25 s on 16 vCPUs (AMD EPYC).", "r²SCAN single point with electric field gradients (4 atoms, 19×19×19 k-mesh, spin-polarised): 24 s on 4 vCPUs (AMD EPYC).", "r²SCAN single point (4 atoms, 15×15×15 k-mesh, spin-polarised): 31 s on 4 vCPUs (AMD EPYC).", "Together these used 10 vCPU-minutes."]}}